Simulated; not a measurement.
{"material": "amorphous Si₀.₆Hf₀.₄O₂ on GaN", "family": "amorphous insulators on GaN and silicon carbide", "design": {"channel": "GaN", "host": "Si", "guest": "Hf", "share": 0.4, "nitrogen": 0}, "what": "one periodic stack of amorphous Si₀.₆Hf₀.₄O₂ and GaN(0001), with two interfaces", "formula": "Ga120Hf15H18N120O85Si23", "method": "Quenched from the melt with the learned potential PET-MAD, and partly relaxed in r²SCAN with the channel's inner planes held. The barriers use this stack's line-up, HSE06 edges for the channel, and dielectric-dependent PBE0 edges for the vibrating glass. The channel is two mirrored halves, whose backs are capped with hydrogen and face each other across a gap.", "check_against_measurements": {"summary": "Barriers for holes were compared with 18 photoemission values from three groups, mostly of simple oxides on GaN. A change of insulator within one group's values was 0.63 eV off, against 1.03 eV for predicting no change, but among the metal oxides alone it was hardly better than predicting no change. Barriers for electrons failed the same check (1.6 eV off, no better than no change), and oxynitrides, the interface's own dipole and the other properties are unchecked.", "properties": {"barrier for holes": {"bar": "missed, with an error in a change of 0.63 eV, where 0.5 was allowed and predicting no change gives 1.03", "least_change_taken_as_resolved": "0.65 eV"}}, "failed": {"barrier for electrons": "an error in a change of 1.63 eV, against a bar of 0.50 and 1.60 for predicting no change"}}, "known_limit": "Against 12 measured cases on GaN and SiC, ten of this method's conduction edges were within about 0.8 eV, as often high as low. MgO's was about 3 eV too low, and that of an oxide of Al and Ti 1.5 eV too high. So a change in the barrier for electrons between insulators was no better than predicting none.", "caveats": ["By our own rule, a cell is partly crystallised if its cations' strongest Bragg peak is over half a perfect crystal's. Glassy ones have 0.15 to 0.4 of it, and some lie between.", "The hybrid's gaps of these glasses can miss those of real films by about 2 eV either way. Silica's is 9.9 eV against a measured 8.9 (Afanas'ev and Stesmans, 2000), and MgO's barriers on GaN are 2.3 eV for holes and 0.1 for electrons, against a measured 1.2 and 2.8 (Supardan and colleagues, 2019)."], "against_photoemission": "This very pair wasn't compared. In the check's SiO₂ on GaN, the barrier for holes is within 0.1 eV of the median of 2 series of measurements (whose values span 1.2 eV). This design may miss by another amount.", "quench_ps": 13.8, "partly_crystallised": false, "strongest_bragg_peak_of_the_cations": 0.217, "barriers_ev": {"electrons": 3.041, "holes": 1.786}, "r2scan_gap_at_one_k_point_ev": 2.34, "largest_force_left_ev_angstrom": 0.062, "structure_from_learned_potential": {"lattice_angstrom": [[9.567, 5.524, 0.0], [-9.567, 5.524, 0.0], [0.0, 0.0, 48.177]], "sites_fractional": [["Ga", 0.9942, 0.4939, 0.5806], ["Ga", 0.1692, 0.833, 0.5841], ["Ga", 0.0005, 0.9935, 0.5827], ["Ga", 0.1689, 0.3366, 0.5816], ["Ga", 0.3302, 0.6605, 0.5807], ["Ga", 0.3358, 0.1671, 0.5816], ["Ga", 0.4985, 0.4968, 0.5816], ["Ga", 0.6652, 0.8275, 0.582], ["Ga", 0.5042, 0.9974, 0.5814], ["Ga", 0.6673, 0.3335, 0.5827], ["Ga", 0.8369, 0.6622, 0.5836], ["Ga", 0.8427, 0.1634, 0.5818], ["N", 0.1632, 0.6645, 0.5696], ["N", 0.3364, 0.9983, 0.5695], ["N", 0.1672, 0.1681, 0.5699], ["N", 0.3332, 0.4975, 0.5677], ["N", 0.498, 0.829, 0.5686], ["N", 0.5021, 0.3306, 0.5683], ["N", 0.6688, 0.6626, 0.57], ["N", 0.833, 0.9914, 0.5684], ["N", 0.6723, 0.166, 0.5711], ["N", 0.829, 0.4957, 0.5675], ["N", 0.0019, 0.8265, 0.5688], ["N", 0.003, 0.3317, 0.5679], ["Ga", 0.1657, 0.667, 0.5288], ["Ga", 0.3331, 0.9992, 0.5287], ["Ga", 0.1664, 0.1669, 0.5289], ["Ga", 0.3331, 0.4994, 0.5278], ["Ga", 0.5, 0.8326, 0.5282], ["Ga", 0.5007, 0.3331, 0.5283], ["Ga", 0.6677, 0.6661, 0.529], ["Ga", 0.8335, 0.9984, 0.5284], ["Ga", 0.6679, 0.1675, 0.529], ["Ga", 0.8323, 0.4999, 0.5281], ["Ga", 0.0001, 0.8317, 0.5288], ["Ga", 0.0007, 0.3333, 0.5279], ["N", 0.0, 0.5, 0.5152], ["N", 0.1667, 0.8333, 0.5152], ["N", 0.0, 0.0, 0.5152], ["N", 0.1667, 0.3333, 0.5152], ["N", 0.3333, 0.6667, 0.5152], ["N", 0.3333, 0.1667, 0.5152], ["N", 0.5, 0.5, 0.5152], ["N", 0.6667, 0.8333, 0.5152], ["N", 0.5, 0.0, 0.5152], ["N", 0.6667, 0.3333, 0.5152], ["N", 0.8333, 0.6667, 0.5152], ["N", 0.8333, 0.1667, 0.5152], ["Ga", 0.0, 0.5, 0.4746], ["Ga", 0.1667, 0.8333, 0.4746], ["Ga", 0.0, 0.0, 0.4746], ["Ga", 0.1667, 0.3333, 0.4746], ["Ga", 0.3333, 0.6667, 0.4746], ["Ga", 0.3333, 0.1667, 0.4746], ["Ga", 0.5, 0.5, 0.4746], ["Ga", 0.6667, 0.8333, 0.4746], ["Ga", 0.5, 0.0, 0.4746], ["Ga", 0.6667, 0.3333, 0.4746], ["Ga", 0.8333, 0.6667, 0.4746], ["Ga", 0.8333, 0.1667, 0.4746], ["N", 0.1667, 0.6667, 0.4613], ["N", 0.3333, 1.0, 0.4613], ["N", 0.1667, 0.1667, 0.4613], ["N", 0.3333, 0.5, 0.4613], ["N", 0.5, 0.8333, 0.4613], ["N", 0.5, 0.3333, 0.4613], ["N", 0.6667, 0.6667, 0.4613], ["N", 0.8333, 1.0, 0.4613], ["N", 0.6667, 0.1667, 0.4613], ["N", 0.8333, 0.5, 0.4613], ["N", 0.0, 0.8333, 0.4613], ["N", 1.0, 0.3333, 0.4613], ["Ga", 0.1667, 0.6667, 0.4207], ["Ga", 0.3333, 1.0, 0.4207], ["Ga", 0.1667, 0.1667, 0.4207], ["Ga", 0.3333, 0.5, 0.4207], ["Ga", 0.5, 0.8333, 0.4207], ["Ga", 0.5, 0.3333, 0.4207], ["Ga", 0.6667, 0.6667, 0.4207], ["Ga", 0.8333, 1.0, 0.4207], ["Ga", 0.6667, 0.1667, 0.4207], ["Ga", 0.8333, 0.5, 0.4207], ["Ga", 0.0, 0.8333, 0.4207], ["Ga", 1.0, 0.3333, 0.4207], ["N", 0.0, 0.5, 0.4074], ["N", 0.1667, 0.8333, 0.4074], ["N", 0.0, 0.0, 0.4074], ["N", 0.1667, 0.3333, 0.4074], ["N", 0.3333, 0.6667, 0.4074], ["N", 0.3333, 0.1667, 0.4074], ["N", 0.5, 0.5, 0.4074], ["N", 0.6667, 0.8333, 0.4074], ["N", 0.5, 0.0, 0.4074], ["N", 0.6667, 0.3333, 0.4074], ["N", 0.8333, 0.6667, 0.4074], ["N", 0.8333, 0.1667, 0.4074], ["Ga", 0.0, 0.5, 0.3668], ["Ga", 0.1667, 0.8333, 0.3668], ["Ga", 0.0, 0.0, 0.3668], ["Ga", 0.1667, 0.3333, 0.3668], ["Ga", 0.3333, 0.6667, 0.3668], ["Ga", 0.3333, 0.1667, 0.3668], ["Ga", 0.5, 0.5, 0.3668], ["Ga", 0.6667, 0.8333, 0.3668], ["Ga", 0.5, 0.0, 0.3668], ["Ga", 0.6667, 0.3333, 0.3668], ["Ga", 0.8333, 0.6667, 0.3668], ["Ga", 0.8333, 0.1667, 0.3668], ["N", 0.1667, 0.6667, 0.3535], ["N", 0.3333, 1.0, 0.3535], ["N", 0.1667, 0.1667, 0.3535], ["N", 0.3333, 0.5, 0.3535], ["N", 0.5, 0.8333, 0.3535], ["N", 0.5, 0.3333, 0.3535], ["N", 0.6667, 0.6667, 0.3535], ["N", 0.8333, 1.0, 0.3535], ["N", 0.6667, 0.1667, 0.3535], ["N", 0.8333, 0.5, 0.3535], ["N", 0.0, 0.8333, 0.3535], ["N", 1.0, 0.3333, 0.3535], ["H", 0.3333, 1.0, 0.3323], ["H", 0.1667, 0.1667, 0.3323], ["H", 0.3333, 0.5, 0.3323], ["H", 0.5, 0.8333, 0.3323], ["H", 0.6667, 0.6667, 0.3323], ["H", 0.6667, 0.1667, 0.3323], ["H", 0.8333, 0.5, 0.3323], ["H", 0.0, 0.8333, 0.3323], ["H", 1.0, 0.3333, 0.3323], ["Ga", 0.0007, 0.517, 0.9978], ["Ga", 0.176, 0.8345, 0.0015], ["Ga", 0.9982, 0.9955, 0.9998], ["Ga", 0.1702, 0.3343, 0.0003], ["Ga", 0.3343, 0.6646, 0.0009], ["Ga", 0.3307, 0.164, 0.9983], ["Ga", 0.4984, 0.5007, 0.0049], ["Ga", 0.6682, 0.8381, 0.9988], ["Ga", 0.5031, 0.0016, 0.0001], ["Ga", 0.6651, 0.3394, 0.9995], ["Ga", 0.8316, 0.6649, 0.0034], ["Ga", 0.8357, 0.171, 1.0], ["N", 0.1715, 0.6679, 0.0141], ["N", 0.3392, 0.0046, 0.0135], ["N", 0.1642, 0.1641, 0.0127], ["N", 0.3319, 0.4985, 0.0154], ["N", 0.4998, 0.834, 0.0132], ["N", 0.4943, 0.3298, 0.0135], ["N", 0.6655, 0.6712, 0.0145], ["N", 0.8363, 0.0025, 0.0133], ["N", 0.6669, 0.1721, 0.0126], ["N", 0.8303, 0.4983, 0.0148], ["N", 0.0031, 0.8316, 0.0134], ["N", 0.0038, 0.3435, 0.0103], ["Ga", 0.1669, 0.6662, 0.0541], ["Ga", 0.3347, 0.0012, 0.0539], ["Ga", 0.1666, 0.1661, 0.0535], ["Ga", 0.3324, 0.4998, 0.0551], ["Ga", 0.5001, 0.8334, 0.0537], ["Ga", 0.4991, 0.3314, 0.0541], ["Ga", 0.6668, 0.6685, 0.0547], ["Ga", 0.8338, 0.0001, 0.0536], ["Ga", 0.6666, 0.1676, 0.0535], ["Ga", 0.8332, 0.499, 0.0545], ["Ga", 0.001, 0.8337, 0.0541], ["Ga", 0.0007, 0.3355, 0.0527], ["N", 0.0, 0.5, 0.0672], ["N", 0.1667, 0.8333, 0.0672], ["N", 0.0, 0.0, 0.0672], ["N", 0.1667, 0.3333, 0.0672], ["N", 0.3333, 0.6667, 0.0672], ["N", 0.3333, 0.1667, 0.0672], ["N", 0.5, 0.5, 0.0672], ["N", 0.6667, 0.8333, 0.0672], ["N", 0.5, 0.0, 0.0672], ["N", 0.6667, 0.3333, 0.0672], ["N", 0.8333, 0.6667, 0.0672], ["N", 0.8333, 0.1667, 0.0672], ["Ga", 0.0, 0.5, 0.1078], ["Ga", 0.1667, 0.8333, 0.1078], ["Ga", 0.0, 0.0, 0.1078], ["Ga", 0.1667, 0.3333, 0.1078], ["Ga", 0.3333, 0.6667, 0.1078], ["Ga", 0.3333, 0.1667, 0.1078], ["Ga", 0.5, 0.5, 0.1078], ["Ga", 0.6667, 0.8333, 0.1078], ["Ga", 0.5, 0.0, 0.1078], ["Ga", 0.6667, 0.3333, 0.1078], ["Ga", 0.8333, 0.6667, 0.1078], ["Ga", 0.8333, 0.1667, 0.1078], ["N", 0.1667, 0.6667, 0.1211], ["N", 0.3333, 1.0, 0.1211], ["N", 0.1667, 0.1667, 0.1211], ["N", 0.3333, 0.5, 0.1211], ["N", 0.5, 0.8333, 0.1211], ["N", 0.5, 0.3333, 0.1211], ["N", 0.6667, 0.6667, 0.1211], ["N", 0.8333, 1.0, 0.1211], ["N", 0.6667, 0.1667, 0.1211], ["N", 0.8333, 0.5, 0.1211], ["N", 0.0, 0.8333, 0.1211], ["N", 1.0, 0.3333, 0.1211], ["Ga", 0.1667, 0.6667, 0.1617], ["Ga", 0.3333, 1.0, 0.1617], ["Ga", 0.1667, 0.1667, 0.1617], ["Ga", 0.3333, 0.5, 0.1617], ["Ga", 0.5, 0.8333, 0.1617], ["Ga", 0.5, 0.3333, 0.1617], ["Ga", 0.6667, 0.6667, 0.1617], ["Ga", 0.8333, 1.0, 0.1617], ["Ga", 0.6667, 0.1667, 0.1617], ["Ga", 0.8333, 0.5, 0.1617], ["Ga", 0.0, 0.8333, 0.1617], ["Ga", 1.0, 0.3333, 0.1617], ["N", 0.0, 0.5, 0.175], ["N", 0.1667, 0.8333, 0.175], ["N", 0.0, 0.0, 0.175], ["N", 0.1667, 0.3333, 0.175], ["N", 0.3333, 0.6667, 0.175], ["N", 0.3333, 0.1667, 0.175], ["N", 0.5, 0.5, 0.175], ["N", 0.6667, 0.8333, 0.175], ["N", 0.5, 0.0, 0.175], ["N", 0.6667, 0.3333, 0.175], ["N", 0.8333, 0.6667, 0.175], ["N", 0.8333, 0.1667, 0.175], ["Ga", 0.0, 0.5, 0.2156], ["Ga", 0.1667, 0.8333, 0.2156], ["Ga", 0.0, 0.0, 0.2156], ["Ga", 0.1667, 0.3333, 0.2156], ["Ga", 0.3333, 0.6667, 0.2156], ["Ga", 0.3333, 0.1667, 0.2156], ["Ga", 0.5, 0.5, 0.2156], ["Ga", 0.6667, 0.8333, 0.2156], ["Ga", 0.5, 0.0, 0.2156], ["Ga", 0.6667, 0.3333, 0.2156], ["Ga", 0.8333, 0.6667, 0.2156], ["Ga", 0.8333, 0.1667, 0.2156], ["N", 0.1667, 0.6667, 0.2289], ["N", 0.3333, 1.0, 0.2289], ["N", 0.1667, 0.1667, 0.2289], ["N", 0.3333, 0.5, 0.2289], ["N", 0.5, 0.8333, 0.2289], ["N", 0.5, 0.3333, 0.2289], ["N", 0.6667, 0.6667, 0.2289], ["N", 0.8333, 1.0, 0.2289], ["N", 0.6667, 0.1667, 0.2289], ["N", 0.8333, 0.5, 0.2289], ["N", 0.0, 0.8333, 0.2289], ["N", 1.0, 0.3333, 0.2289], ["H", 0.3333, 1.0, 0.2501], ["H", 0.1667, 0.1667, 0.2501], ["H", 0.3333, 0.5, 0.2501], ["H", 0.5, 0.8333, 0.2501], ["H", 0.6667, 0.6667, 0.2501], ["H", 0.6667, 0.1667, 0.2501], ["H", 0.8333, 0.5, 0.2501], ["H", 0.0, 0.8333, 0.2501], ["H", 1.0, 0.3333, 0.2501], ["O", 0.2307, 0.8582, 0.6229], ["Si", 0.5873, 0.8839, 0.6412], ["O", 0.0345, 0.8924, 0.8617], ["O", 0.3028, 0.2319, 0.9046], ["O", 0.1917, 0.3423, 0.7057], ["O", 0.442, 0.6488, 0.7737], ["O", 0.0198, 0.3764, 0.7639], ["O", 0.9308, 0.4365, 0.6159], ["O", 0.4678, 0.4972, 0.7102], ["O", 0.6657, 0.3627, 0.6231], ["O", 0.9219, 0.044, 0.7134], ["O", 0.6888, 0.4436, 0.8806], ["O", 0.1324, 0.9768, 0.6841], ["Hf", 0.361, 0.9941, 0.9339], ["O", 0.0742, 0.237, 0.9148], ["Si", 0.8823, 0.8796, 0.8664], ["O", 0.5965, 0.8356, 0.809], ["Si", 0.4876, 0.2302, 0.7907], ["Si", 0.6303, 0.1665, 0.8353], ["O", 0.9415, 0.2748, 0.6633], ["O", 0.5216, 0.0031, 0.96], ["O", 0.8156, 0.914, 0.8399], ["O", 0.9589, 0.2067, 0.8561], ["O", 0.5188, 0.9753, 0.6217], ["Si", 0.0056, 0.2227, 0.6393], ["Si", 0.15, 0.7661, 0.7469], ["Hf", 0.4854, 0.3527, 0.6441], ["O", 0.795, 0.6797, 0.9651], ["O", 0.4505, 0.4605, 0.6177], ["O", 0.3742, 0.3581, 0.8594], ["O", 0.5902, 0.8926, 0.7288], ["Hf", 0.8841, 0.1527, 0.8968], ["Hf", 0.1677, 0.0454, 0.7644], ["O", 0.4616, 0.3262, 0.8123], ["O", 0.2209, 0.3406, 0.8142], ["Hf", 0.1941, 0.0347, 0.6446], ["O", 0.0638, 0.1325, 0.7757], ["O", 0.2557, 0.8692, 0.7216], ["Si", 0.6275, 0.5523, 0.6998], ["O", 0.1317, 0.536, 0.6611], ["Hf", 0.0067, 0.7764, 0.9478], ["O", 0.2393, 0.5199, 0.8672], ["Si", 0.8324, 0.4848, 0.632], ["O", 0.012, 0.9692, 0.9618], ["Hf", 0.3419, 0.0582, 0.7023], ["O", 0.2389, 0.1283, 0.7278], ["O", 0.3252, 0.6172, 0.9642], ["Si", 0.1928, 0.5869, 0.8426], ["Si", 0.729, 0.9726, 0.8228], ["O", 0.8085, 0.1532, 0.9628], ["Si", 0.7668, 0.5961, 0.8942], ["O", 0.0447, 0.4471, 0.8313], ["Si", 0.6412, 0.331, 0.7349], ["O", 0.6881, 0.4802, 0.7203], ["O", 0.9845, 0.4156, 0.7077], ["Si", 0.2409, 0.5164, 0.6415], ["O", 0.5583, 0.3212, 0.7634], ["O", 0.3172, 0.6148, 0.713], ["O", 0.7734, 0.7147, 0.8741], ["O", 0.6656, 0.8737, 0.9617], ["Hf", 0.2424, 0.3715, 0.8888], ["O", 0.6588, 0.4001, 0.9638], ["O", 0.0787, 0.1463, 0.6553], ["O", 0.8949, 0.1341, 0.6162], ["Si", 0.9801, 0.4287, 0.6748], ["Hf", 0.1189, 0.8016, 0.8833], ["O", 0.0507, 0.9671, 0.6168], ["Hf", 0.4953, 0.278, 0.8835], ["O", 0.1459, 0.3607, 0.6236], ["O", 0.3179, 0.1396, 0.9597], ["O", 0.4932, 0.1611, 0.9138], ["O", 0.1383, 0.9464, 0.9195], ["O", 0.2689, 0.7619, 0.7657], ["Si", 0.3774, 0.3959, 0.8257], ["O", 0.7888, 0.3441, 0.7439], ["O", 0.9159, 0.3526, 0.8873], ["Si", 0.927, 0.3372, 0.8542], ["O", 0.0265, 0.6057, 0.7417], ["Si", 0.3268, 0.4883, 0.6984], ["O", 0.3644, 0.9971, 0.6635], ["O", 0.6228, 0.4984, 0.6687], ["O", 0.696, 0.9603, 0.6659], ["O", 0.3045, 0.6311, 0.6179], ["Si", 0.3688, 0.8929, 0.6409], ["Hf", 0.1092, 0.143, 0.6977], ["O", 0.8666, 0.4732, 0.6647], ["O", 0.3414, 0.4988, 0.664], ["O", 0.6385, 0.8126, 0.6196], ["O", 0.9903, 0.6092, 0.9667], ["O", 0.4309, 0.8036, 0.6566], ["Hf", 0.0279, 0.2629, 0.7952], ["O", 0.1398, 0.6878, 0.8552], ["Hf", 0.4085, 0.7445, 0.7434], ["O", 0.5063, 0.5224, 0.9641], ["Si", 0.4587, 0.6812, 0.8065], ["O", 0.5345, 0.1943, 0.7164], ["O", 0.651, 0.0341, 0.8429], ["O", 0.2312, 0.3398, 0.9629], ["Si", 0.3488, 0.4976, 0.9513], ["O", 0.3372, 0.0958, 0.7842], ["O", 0.5114, 0.1632, 0.8553], ["O", 0.6632, 0.5687, 0.9206], ["Si", 0.6586, 0.536, 0.9528], ["O", 0.355, 0.4979, 0.9184], ["O", 0.3409, 0.217, 0.6727], ["Si", 0.9577, 0.4363, 0.74], ["O", 0.4781, 0.5638, 0.8228], ["O", 0.8569, 0.633, 0.6208], ["Hf", 0.1623, 0.1291, 0.9355], ["O", 0.8354, 0.1022, 0.8034], ["O", 0.7124, 0.7216, 0.702], ["Hf", 0.7317, 0.9067, 0.7031], ["O", 0.2954, 0.8574, 0.9035], ["O", 0.0727, 0.8435, 0.7605], ["O", 0.2041, 0.8578, 0.9636], ["O", 0.935, 0.6733, 0.9073], ["O", 0.3574, 0.1701, 0.6197], ["O", 0.6996, 0.043, 0.9165], ["O", 0.8954, 0.9789, 0.8921], ["Si", 0.6764, 0.015, 0.9492], ["O", 0.3152, 0.6677, 0.82], ["O", 0.7828, 0.3044, 0.8394], ["O", 0.5844, 0.1727, 0.8038]]}, "structure_after_r2scan": {"lattice_angstrom": [[9.567, 5.524, 0.0], [-9.567, 5.524, 0.0], [0.0, 0.0, 48.177]], "sites_fractional": [["Ga", 0.9929, 0.493, 0.5807], ["Ga", 0.1681, 0.8322, 0.5842], ["Ga", 0.9997, 0.9928, 0.5829], ["Ga", 0.1677, 0.3355, 0.5821], ["Ga", 0.3284, 0.659, 0.5809], ["Ga", 0.3343, 0.1656, 0.5821], ["Ga", 0.4968, 0.4953, 0.5822], ["Ga", 0.6639, 0.8268, 0.5821], ["Ga", 0.5025, 0.996, 0.5817], ["Ga", 0.6659, 0.3324, 0.5827], ["Ga", 0.8356, 0.6615, 0.5834], ["Ga", 0.8418, 0.1625, 0.5822], ["N", 0.1621, 0.6636, 0.5696], ["N", 0.3355, 0.9976, 0.5696], ["N", 0.1666, 0.1674, 0.57], ["N", 0.332, 0.4962, 0.5679], ["N", 0.4964, 0.828, 0.5688], ["N", 0.5007, 0.3295, 0.5686], ["N", 0.6671, 0.6616, 0.5701], ["N", 0.8321, 0.991, 0.5686], ["N", 0.6711, 0.1647, 0.5712], ["N", 0.8277, 0.4947, 0.5674], ["N", 0.0011, 0.8258, 0.5689], ["N", 0.0022, 0.3308, 0.5681], ["Ga", 0.1656, 0.667, 0.5289], ["Ga", 0.333, 0.9993, 0.5288], ["Ga", 0.1665, 0.1671, 0.529], ["Ga", 0.333, 0.4991, 0.528], ["Ga", 0.4997, 0.8325, 0.5283], ["Ga", 0.5005, 0.3331, 0.5285], ["Ga", 0.6674, 0.6659, 0.5292], ["Ga", 0.8335, 0.9983, 0.5286], ["Ga", 0.6678, 0.1673, 0.5292], ["Ga", 0.8322, 0.4999, 0.528], ["Ga", 0.0, 0.8316, 0.5289], ["Ga", 0.0007, 0.3332, 0.5281], ["N", 0.0, 0.5, 0.5152], ["N", 0.1667, 0.8333, 0.5152], ["N", 0.0, 0.0, 0.5152], ["N", 0.1667, 0.3333, 0.5152], ["N", 0.3333, 0.6667, 0.5152], ["N", 0.3333, 0.1667, 0.5152], ["N", 0.5, 0.5, 0.5152], ["N", 0.6667, 0.8333, 0.5152], ["N", 0.5, 0.0, 0.5152], ["N", 0.6667, 0.3333, 0.5152], ["N", 0.8333, 0.6667, 0.5152], ["N", 0.8333, 0.1667, 0.5152], ["Ga", 0.0, 0.5, 0.4746], ["Ga", 0.1667, 0.8333, 0.4746], ["Ga", 0.0, 0.0, 0.4746], ["Ga", 0.1667, 0.3333, 0.4746], ["Ga", 0.3333, 0.6667, 0.4746], ["Ga", 0.3333, 0.1667, 0.4746], ["Ga", 0.5, 0.5, 0.4746], ["Ga", 0.6667, 0.8333, 0.4746], ["Ga", 0.5, 0.0, 0.4746], ["Ga", 0.6667, 0.3333, 0.4746], ["Ga", 0.8333, 0.6667, 0.4746], ["Ga", 0.8333, 0.1667, 0.4746], ["N", 0.1667, 0.6667, 0.4613], ["N", 0.3333, 1.0, 0.4613], ["N", 0.1667, 0.1667, 0.4613], ["N", 0.3333, 0.5, 0.4613], ["N", 0.5, 0.8333, 0.4613], ["N", 0.5, 0.3333, 0.4613], ["N", 0.6667, 0.6667, 0.4613], ["N", 0.8333, 1.0, 0.4613], ["N", 0.6667, 0.1667, 0.4613], ["N", 0.8333, 0.5, 0.4613], ["N", 0.0, 0.8333, 0.4613], ["N", 1.0, 0.3333, 0.4613], ["Ga", 0.1667, 0.6667, 0.4207], ["Ga", 0.3333, 1.0, 0.4207], ["Ga", 0.1667, 0.1667, 0.4207], ["Ga", 0.3333, 0.5, 0.4207], ["Ga", 0.5, 0.8333, 0.4207], ["Ga", 0.5, 0.3333, 0.4207], ["Ga", 0.6667, 0.6667, 0.4207], ["Ga", 0.8333, 1.0, 0.4207], ["Ga", 0.6667, 0.1667, 0.4207], ["Ga", 0.8333, 0.5, 0.4207], ["Ga", 0.0, 0.8333, 0.4207], ["Ga", 1.0, 0.3333, 0.4207], ["N", 0.0, 0.5, 0.4074], ["N", 0.1667, 0.8333, 0.4074], ["N", 0.0, 0.0, 0.4074], ["N", 0.1667, 0.3333, 0.4074], ["N", 0.3333, 0.6667, 0.4074], ["N", 0.3333, 0.1667, 0.4074], ["N", 0.5, 0.5, 0.4074], ["N", 0.6667, 0.8333, 0.4074], ["N", 0.5, 0.0, 0.4074], ["N", 0.6667, 0.3333, 0.4074], ["N", 0.8333, 0.6667, 0.4074], ["N", 0.8333, 0.1667, 0.4074], ["Ga", 0.0, 0.5, 0.3668], ["Ga", 0.1667, 0.8333, 0.3668], ["Ga", 0.0, 0.0, 0.3668], ["Ga", 0.1667, 0.3333, 0.3668], ["Ga", 0.3333, 0.6667, 0.3668], ["Ga", 0.3333, 0.1667, 0.3668], ["Ga", 0.5, 0.5, 0.3668], ["Ga", 0.6667, 0.8333, 0.3668], ["Ga", 0.5, 0.0, 0.3668], ["Ga", 0.6667, 0.3333, 0.3668], ["Ga", 0.8333, 0.6667, 0.3668], ["Ga", 0.8333, 0.1667, 0.3668], ["N", 0.1667, 0.6667, 0.3535], ["N", 0.3333, 1.0, 0.3535], ["N", 0.1667, 0.1667, 0.3535], ["N", 0.3333, 0.5, 0.3535], ["N", 0.5, 0.8333, 0.3535], ["N", 0.5, 0.3333, 0.3535], ["N", 0.6667, 0.6667, 0.3535], ["N", 0.8333, 1.0, 0.3535], ["N", 0.6667, 0.1667, 0.3535], ["N", 0.8333, 0.5, 0.3535], ["N", 0.0, 0.8333, 0.3535], ["N", 1.0, 0.3333, 0.3535], ["H", 0.3333, 1.0, 0.3323], ["H", 0.1667, 0.1667, 0.3323], ["H", 0.3333, 0.5, 0.3323], ["H", 0.5, 0.8333, 0.3323], ["H", 0.6667, 0.6667, 0.3323], ["H", 0.6667, 0.1667, 0.3323], ["H", 0.8333, 0.5, 0.3323], ["H", 0.0, 0.8333, 0.3323], ["H", 1.0, 0.3333, 0.3323], ["Ga", 0.001, 0.5215, 0.9976], ["Ga", 0.177, 0.8374, 0.0007], ["Ga", 0.9985, 0.9997, 0.9999], ["Ga", 0.1707, 0.3377, 0.0004], ["Ga", 0.3344, 0.667, 0.0003], ["Ga", 0.3308, 0.1676, 0.9985], ["Ga", 0.4985, 0.5036, 0.004], ["Ga", 0.6683, 0.8407, 0.9987], ["Ga", 0.5031, 0.0046, 0.0003], ["Ga", 0.6654, 0.3441, 0.9991], ["Ga", 0.8328, 0.6677, 0.0025], ["Ga", 0.8358, 0.1743, 0.9998], ["N", 0.1726, 0.6712, 0.0139], ["N", 0.3394, 0.0076, 0.0134], ["N", 0.1649, 0.1676, 0.013], ["N", 0.3331, 0.5018, 0.0151], ["N", 0.4998, 0.8364, 0.013], ["N", 0.4948, 0.3335, 0.0133], ["N", 0.6658, 0.6733, 0.0141], ["N", 0.8359, 0.0055, 0.0133], ["N", 0.6673, 0.1759, 0.0125], ["N", 0.8305, 0.5014, 0.0147], ["N", 0.004, 0.8348, 0.0131], ["N", 0.0041, 0.3465, 0.0103], ["Ga", 0.1673, 0.6668, 0.0539], ["Ga", 0.3346, 0.0014, 0.0538], ["Ga", 0.1667, 0.1666, 0.0535], ["Ga", 0.3328, 0.5003, 0.0549], ["Ga", 0.4999, 0.8335, 0.0535], ["Ga", 0.4992, 0.3321, 0.0539], ["Ga", 0.6668, 0.6685, 0.0544], ["Ga", 0.8336, 0.0004, 0.0536], ["Ga", 0.6666, 0.1683, 0.0533], ["Ga", 0.8331, 0.4994, 0.0543], ["Ga", 0.001, 0.8338, 0.0539], ["Ga", 0.0006, 0.3359, 0.0526], ["N", 0.0, 0.5, 0.0672], ["N", 0.1667, 0.8333, 0.0672], ["N", 0.0, 0.0, 0.0672], ["N", 0.1667, 0.3333, 0.0672], ["N", 0.3333, 0.6667, 0.0672], ["N", 0.3333, 0.1667, 0.0672], ["N", 0.5, 0.5, 0.0672], ["N", 0.6667, 0.8333, 0.0672], ["N", 0.5, 0.0, 0.0672], ["N", 0.6667, 0.3333, 0.0672], ["N", 0.8333, 0.6667, 0.0672], ["N", 0.8333, 0.1667, 0.0672], ["Ga", 0.0, 0.5, 0.1078], ["Ga", 0.1667, 0.8333, 0.1078], ["Ga", 0.0, 0.0, 0.1078], ["Ga", 0.1667, 0.3333, 0.1078], ["Ga", 0.3333, 0.6667, 0.1078], ["Ga", 0.3333, 0.1667, 0.1078], ["Ga", 0.5, 0.5, 0.1078], ["Ga", 0.6667, 0.8333, 0.1078], ["Ga", 0.5, 0.0, 0.1078], ["Ga", 0.6667, 0.3333, 0.1078], ["Ga", 0.8333, 0.6667, 0.1078], ["Ga", 0.8333, 0.1667, 0.1078], ["N", 0.1667, 0.6667, 0.1211], ["N", 0.3333, 1.0, 0.1211], ["N", 0.1667, 0.1667, 0.1211], ["N", 0.3333, 0.5, 0.1211], ["N", 0.5, 0.8333, 0.1211], ["N", 0.5, 0.3333, 0.1211], ["N", 0.6667, 0.6667, 0.1211], ["N", 0.8333, 1.0, 0.1211], ["N", 0.6667, 0.1667, 0.1211], ["N", 0.8333, 0.5, 0.1211], ["N", 0.0, 0.8333, 0.1211], ["N", 1.0, 0.3333, 0.1211], ["Ga", 0.1667, 0.6667, 0.1617], ["Ga", 0.3333, 1.0, 0.1617], ["Ga", 0.1667, 0.1667, 0.1617], ["Ga", 0.3333, 0.5, 0.1617], ["Ga", 0.5, 0.8333, 0.1617], ["Ga", 0.5, 0.3333, 0.1617], ["Ga", 0.6667, 0.6667, 0.1617], ["Ga", 0.8333, 1.0, 0.1617], ["Ga", 0.6667, 0.1667, 0.1617], ["Ga", 0.8333, 0.5, 0.1617], ["Ga", 0.0, 0.8333, 0.1617], ["Ga", 1.0, 0.3333, 0.1617], ["N", 0.0, 0.5, 0.175], ["N", 0.1667, 0.8333, 0.175], ["N", 0.0, 0.0, 0.175], ["N", 0.1667, 0.3333, 0.175], ["N", 0.3333, 0.6667, 0.175], ["N", 0.3333, 0.1667, 0.175], ["N", 0.5, 0.5, 0.175], ["N", 0.6667, 0.8333, 0.175], ["N", 0.5, 0.0, 0.175], ["N", 0.6667, 0.3333, 0.175], ["N", 0.8333, 0.6667, 0.175], ["N", 0.8333, 0.1667, 0.175], ["Ga", 0.0, 0.5, 0.2156], ["Ga", 0.1667, 0.8333, 0.2156], ["Ga", 0.0, 0.0, 0.2156], ["Ga", 0.1667, 0.3333, 0.2156], ["Ga", 0.3333, 0.6667, 0.2156], ["Ga", 0.3333, 0.1667, 0.2156], ["Ga", 0.5, 0.5, 0.2156], ["Ga", 0.6667, 0.8333, 0.2156], ["Ga", 0.5, 0.0, 0.2156], ["Ga", 0.6667, 0.3333, 0.2156], ["Ga", 0.8333, 0.6667, 0.2156], ["Ga", 0.8333, 0.1667, 0.2156], ["N", 0.1667, 0.6667, 0.2289], ["N", 0.3333, 1.0, 0.2289], ["N", 0.1667, 0.1667, 0.2289], ["N", 0.3333, 0.5, 0.2289], ["N", 0.5, 0.8333, 0.2289], ["N", 0.5, 0.3333, 0.2289], ["N", 0.6667, 0.6667, 0.2289], ["N", 0.8333, 1.0, 0.2289], ["N", 0.6667, 0.1667, 0.2289], ["N", 0.8333, 0.5, 0.2289], ["N", 0.0, 0.8333, 0.2289], ["N", 1.0, 0.3333, 0.2289], ["H", 0.3333, 1.0, 0.2501], ["H", 0.1667, 0.1667, 0.2501], ["H", 0.3333, 0.5, 0.2501], ["H", 0.5, 0.8333, 0.2501], ["H", 0.6667, 0.6667, 0.2501], ["H", 0.6667, 0.1667, 0.2501], ["H", 0.8333, 0.5, 0.2501], ["H", 0.0, 0.8333, 0.2501], ["H", 1.0, 0.3333, 0.2501], ["O", 0.2289, 0.8543, 0.6228], ["Si", 0.5839, 0.8826, 0.6414], ["O", 0.0458, 0.9153, 0.8618], ["O", 0.2891, 0.2283, 0.9024], ["O", 0.1792, 0.3352, 0.7056], ["O", 0.4445, 0.6731, 0.7735], ["O", 0.0232, 0.3929, 0.7635], ["O", 0.9277, 0.4363, 0.6157], ["O", 0.4536, 0.4855, 0.7111], ["O", 0.6624, 0.3608, 0.623], ["O", 0.9095, 0.0365, 0.714], ["O", 0.6931, 0.4597, 0.8799], ["O", 0.1302, 0.9754, 0.6851], ["Hf", 0.3687, 0.0145, 0.934], ["O", 0.0663, 0.2423, 0.9173], ["Si", 0.8904, 0.8959, 0.8655], ["O", 0.6066, 0.8553, 0.809], ["Si", 0.4888, 0.2332, 0.7933], ["Si", 0.6451, 0.1789, 0.8374], ["O", 0.9376, 0.2752, 0.6637], ["O", 0.522, 0.0115, 0.9602], ["O", 0.8325, 0.9276, 0.8375], ["O", 0.013, 0.2527, 0.8608], ["O", 0.5158, 0.9747, 0.6222], ["Si", 0.002, 0.2203, 0.6403], ["Si", 0.1378, 0.7676, 0.7482], ["Hf", 0.4839, 0.3503, 0.6448], ["O", 0.7949, 0.6905, 0.9647], ["O", 0.4483, 0.4571, 0.6182], ["O", 0.3764, 0.3726, 0.8592], ["O", 0.5719, 0.8976, 0.7277], ["Hf", 0.8814, 0.1652, 0.8991], ["Hf", 0.1687, 0.0547, 0.7664], ["O", 0.4707, 0.3384, 0.8138], ["O", 0.2317, 0.3582, 0.8129], ["Hf", 0.1909, 0.0339, 0.6455], ["O", 0.0686, 0.1513, 0.7738], ["O", 0.2569, 0.8669, 0.7236], ["Si", 0.6146, 0.5479, 0.7012], ["O", 0.1256, 0.5368, 0.6606], ["Hf", 0.008, 0.7878, 0.9481], ["O", 0.249, 0.5378, 0.8684], ["Si", 0.8288, 0.4834, 0.6319], ["O", 0.0122, 0.9782, 0.962], ["Hf", 0.3389, 0.0576, 0.7031], ["O", 0.2342, 0.1249, 0.7289], ["O", 0.3216, 0.6194, 0.9635], ["Si", 0.2062, 0.6096, 0.8441], ["Si", 0.7416, 0.9883, 0.823], ["O", 0.8089, 0.1571, 0.9625], ["Si", 0.7727, 0.6113, 0.8939], ["O", 0.0576, 0.4719, 0.8324], ["Si", 0.6359, 0.3308, 0.736], ["O", 0.6784, 0.4803, 0.7221], ["O", 0.9822, 0.4224, 0.7078], ["Si", 0.2358, 0.5143, 0.642], ["O", 0.5566, 0.3166, 0.7651], ["O", 0.3076, 0.6099, 0.7142], ["O", 0.7831, 0.7316, 0.8738], ["O", 0.6631, 0.8775, 0.9618], ["Hf", 0.2237, 0.3658, 0.8859], ["O", 0.6613, 0.4128, 0.9639], ["O", 0.0729, 0.1423, 0.6565], ["O", 0.8925, 0.1335, 0.6168], ["Si", 0.9756, 0.4295, 0.6749], ["Hf", 0.1276, 0.8246, 0.884], ["O", 0.0515, 0.9678, 0.6168], ["Hf", 0.4984, 0.2946, 0.8839], ["O", 0.1424, 0.3574, 0.6244], ["O", 0.3183, 0.1492, 0.9599], ["O", 0.4999, 0.1907, 0.9162], ["O", 0.1359, 0.9542, 0.92], ["O", 0.2463, 0.752, 0.7681], ["Si", 0.3867, 0.4127, 0.8255], ["O", 0.7849, 0.3437, 0.7436], ["O", 0.9054, 0.3575, 0.8877], ["Si", 0.9453, 0.3575, 0.8552], ["O", 0.0106, 0.6116, 0.7411], ["Si", 0.3157, 0.4827, 0.6995], ["O", 0.3583, 0.9903, 0.6645], ["O", 0.6149, 0.495, 0.6701], ["O", 0.6913, 0.959, 0.6662], ["O", 0.3001, 0.6261, 0.6179], ["Si", 0.365, 0.8901, 0.6415], ["Hf", 0.0977, 0.1345, 0.6994], ["O", 0.8603, 0.471, 0.6645], ["O", 0.334, 0.4978, 0.6651], ["O", 0.6359, 0.813, 0.6195], ["O", 0.9898, 0.6195, 0.9674], ["O", 0.4271, 0.7993, 0.6564], ["Hf", 0.0391, 0.2827, 0.7942], ["O", 0.1517, 0.7093, 0.8567], ["Hf", 0.3901, 0.7518, 0.743], ["O", 0.5039, 0.5283, 0.9631], ["Si", 0.4675, 0.701, 0.8064], ["O", 0.5299, 0.1957, 0.7172], ["O", 0.6713, 0.0492, 0.8453], ["O", 0.2298, 0.3431, 0.9632], ["Si", 0.3437, 0.4995, 0.9501], ["O", 0.3347, 0.1023, 0.7874], ["O", 0.5325, 0.1814, 0.8583], ["O", 0.6661, 0.5814, 0.9201], ["Si", 0.6589, 0.5468, 0.9523], ["O", 0.3403, 0.4885, 0.9174], ["O", 0.34, 0.2127, 0.673], ["Si", 0.9525, 0.4439, 0.7398], ["O", 0.4876, 0.5799, 0.8213], ["O", 0.8513, 0.6307, 0.6206], ["Hf", 0.1625, 0.1414, 0.9357], ["O", 0.8501, 0.1236, 0.8048], ["O", 0.6926, 0.7173, 0.7029], ["Hf", 0.7166, 0.904, 0.7041], ["O", 0.3127, 0.8947, 0.9014], ["O", 0.0673, 0.854, 0.7606], ["O", 0.2072, 0.8665, 0.9628], ["O", 0.9391, 0.6869, 0.9074], ["O", 0.3542, 0.1671, 0.6201], ["O", 0.6928, 0.0463, 0.9168], ["O", 0.8912, 0.9959, 0.8899], ["Si", 0.6739, 0.0188, 0.9495], ["O", 0.3292, 0.6905, 0.8217], ["O", 0.8024, 0.3127, 0.8383], ["O", 0.5847, 0.1747, 0.8066]]}, "definitions": "The barrier for holes is the channel's valence edge less the insulator's, and that for electrons is the insulator's conduction edge less the channel's. By our own rule, the glass's valence edge passes over one filled level for every 20 anions, which in oxides usually puts it 0.2 to 0.7 eV under the highest, and with nitrogen can put it further. Its conduction edge passes over up to as many empty levels that are spread over fewer than ten atoms.", "run_times": ["r²SCAN and HSE06 on the channel's crystal (4 atoms): 11 s on 16 vCPUs (Intel Xeon).", "melt, quench and vibrations of the glass with PET-MAD, 6 runs (105 atoms): 2,410 to 2,754 s each on 4 vCPUs (AMD EPYC).", "r²SCAN relaxation of the glass in the DFT code, 6 runs (105 atoms): 123 to 707 s each on 16 vCPUs (AMD EPYC, Intel Xeon).", "levels of the glass in the DFT code, once with HSE06 and twice with dielectric-dependent PBE0, 6 runs (105 atoms): 325 to 522 s each on 16 vCPUs (AMD EPYC).", "melt and quench of the insulator on the channel with PET-MAD, 10 runs (291 atoms): 1,073 to 6,388 s each on 16 vCPUs (AMD EPYC, Intel Xeon).", "r²SCAN relaxation of the stack in the DFT code, 10 runs (381 atoms): 471 to 1,426 s each on 16 vCPUs (AMD EPYC, Intel Xeon)."]}